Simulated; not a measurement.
{"step": "Ru(acac)3* → Ru(CH3C(O)CC(CH3)O)(acac)2* + H*", "covered_by": "acac*, 2 in the cell, or 1.2 a nm²", "abbreviations": {"acac": "acetylacetonate, C5H7O2"}, "face": "RuAl(100)", "about": "Part of a network of reactions for the thermal atomic layer deposition of RuAl on itself. The slab was cut from the crystal at rev-vdW-DF2's lattice (a = 2.993 Å), and is 8.8 Å thick, with its lowest 57% of atoms held and Al outermost. In rev-vdW-DF2 it had the lowest surface energy of 8 endings of 5 low-index faces that aren't polar, each in its smallest cell, at chemical potentials midway between those of the film's equilibria with its two neighbouring solids. In rev-vdW-DF2's tests of this slab with Cl, CO and an adatom, a finer k-mesh than the energies' moved an energy of adsorption by up to 0.02 eV (0.9%), a wider cell (where the site was the same) by 0.02 eV (0.9%), and more held layers by 0.02 eV (1.2%), where the percentages are of those energies' mean size.", "method": "Plane-wave PAW DFT in our DFT code. rev-vdW-DF2 made the structures and vibrations, from starts that learned potentials proposed, and r²SCAN+rVV10, optB88-vdW and RPBE are single points on those structures. optB88-vdW is close kin to rev-vdW-DF2, so their agreement shows little. RPBE has no dispersion, so it binds large fragments too weakly, to the slab and to each other. A star marks what is adsorbed. Energies are electronic, with no zero-point energy unless they say so. PET-MAD ran with D3 dispersion. The slab is Al72Ru54, with its lowest 72 atoms held, in a cell of 1.61 nm² by 30 Å, with a dipole correction. Its k-mesh is 2×2 shifted for structures and 3×3 for energies, which are extrapolated from a Gaussian smearing of 0.2 eV. Each energy had a search for lower electronic states. rev-vdW-DF2's also tested for a magnet, and the other methods have spin only where it found one. In a bond or a structure the slab's atoms are marked (s) and the layer's (l), and z is from the slab's highest atom under the layer alone. Atoms count as bonded within 1.22 times the sum of their covalent radii plus 0.1 Å, and hollows of different stacking aren't told apart. Wavenumbers are with the slab held still, so by the reduced mass the stretch of a bond to one of its atoms is too low, by up to about half where that atom is much the lighter. The layer is held still too, so the stretch of a heavy atom's bond to one of its light atoms can be several times too low. The layer's copies are spectators, and whatever the equation names is added to them. Every structure has that same count, which stay whole on the slab but are arranged anew, and its energy is taken against the layer alone, as its own search arranged it, which needn't be the lowest way. What is added can squeeze the spectators into the rest of a small cell, which can cost more than on a wide face at this coverage. Only a metal atom that is added, bare or in a complex, may bond to spectators, and not if one of its ligands is their like. Any other bond to one counts as another species, and so as another step. Whether such a layer would form, or last at a process's temperature, isn't tested here. Each reactant and product is at its lowest found, in a cell of its own with the whole layer. But Ru(acac)3* was sought by landing the free molecule, so a lower form may lie behind a barrier. A path may pass through such a form, and the values still count from the given one.", "the_layer_alone_in_rev-vdW-DF2": {"copies_by_their_bonds": {"O to 1 Al (×2)": 2}}, "search": "The learned potential PET-MAD began 18 scans and 40 guesses with the bonds half made, tried tops in 112 further arrangements of the spectators, and refined the lowest. DFT tried 2 of its lowest paths, and a lower one may exist. Moves between sites, of the spectators too, are taken to be faster than the step.", "known_errors": ["Against 15 barriers of small molecules on Ru, Rh, Ir and NiAl, derived from measurements (three are those of functionals that match molecular beams, one of them RPBE), the mean absolute error was 0.41 eV (46% of the mean size) in rev-vdW-DF2, 0.50 (55%) in r²SCAN+rVV10, 0.35 (39%) in optB88-vdW and 0.16 (18%) in RPBE. On average rev-vdW-DF2 put the 7 from the gas 0.56 eV (77%) too low, the 5 splittings on the surface 0.29 eV (31%) too low and the 3 recombinations 0.28 eV (22%) too high. In rev-vdW-DF2, 29 differences between them of over 0.2 eV (0.87 on average) were 58% off, and 86% had the right sign. So rev-vdW-DF2 missed our pass mark (0.2 eV and 25%, with differences under 50% off and 85% right in sign). RPBE met it. Trends between faces are barely tested. No measured case had a halogen, a precursor or a large ligand, or was on Mo or a silicide.", "In all 26 whole reactions that were checked against tabulated enthalpies (of metal halides, carbonyls and RuO₄), all four methods put the way from the gaseous precursor to the film too far uphill, by a mean 1.6 to 1.9 eV a molecule (47% to 57% of the mean size). Their spread doesn't show this error, and how it's shared among the steps is unknown.", "That check is of clean faces. Among spectators only two values were checked, water's binding among O on Ru and CO's barrier to burning among O on Rh (with 0.44 of a layer, against the measured 0.5), and the mean absolute error was 0.18 eV (20% of the mean size) in rev-vdW-DF2, 0.33 (37%) in r²SCAN+rVV10, 0.18 (21%) in optB88-vdW and 0.27 (30%) in RPBE. These are too few for a pass.", "A lower arrangement may exist. A fragment that is no step's reactant has seldom had such a start.", "Of 161 random states and tops on covered faces, a search twice as long from another seed found one lower by over 0.1 eV for 29 (18%), by 1.12 eV at most, and only a higher one for 25. It found one for 1 of the 2 that had none.", "In 14 random cases with no spin in the narrower cells, VASP's r²SCAN+rVV10 gave the saddles' heights over their two ends within 0.008 eV of this program's on average (1.0% of their mean size), and 0.04 eV at worst."], "outcome": "The top is a saddle that was converged on DFT's forces, with a negative curvature along its mode. DFT relaxations from its two sides gave the structures before and after it. Those could stop at 0.05 eV/Å, so either may be a shelf and no true minimum.", "top_above_the_reactants_eV": {"covered": {"rev-vdW-DF2": 2.27, "r²SCAN+rVV10": 2.36, "optB88-vdW": 2.34, "RPBE": 2.86, "range": "0.59 eV, 24% of their mean size (0.09 eV without RPBE)"}, "clean": {"r²SCAN+rVV10": 2.32, "optB88-vdW": 2.04, "RPBE": 3.02}}, "top_above_the_free_molecule_eV": {"covered": {"rev-vdW-DF2": -1.51, "r²SCAN+rVV10": -1.39, "optB88-vdW": -1.97, "RPBE": 2.34, "range": "4.31 eV, 239% of their mean size (0.58 eV without RPBE)", "signs": "differ, but only by RPBE's"}, "clean": {"rev-vdW-DF2": -1.51, "r²SCAN+rVV10": -1.1, "optB88-vdW": -1.81, "RPBE": 2.16}}, "rise_of_the_top_from_the_clean_face_eV": {"rev-vdW-DF2": 0.0, "r²SCAN+rVV10": -0.28, "optB88-vdW": -0.15, "RPBE": 0.18, "range": "0.46 eV, 302% of their mean size (0.28 eV without RPBE)", "signs": "differ, but only by RPBE's"}, "rates": {"about": "By transition-state theory, at kT/h over the highest in free energy of the top and the two sides, with no tunnelling, diffusion or count of equivalent paths. Where two fragments meet, a constant is per site, and is to be multiplied by both coverages. The adsorbate's atoms vibrate harmonically on a rigid slab, with imaginary modes and those under 50 cm⁻¹ raised to that, which understates the entropy of what is loosely bound. They leave out the layer's own vibrations and the entropy of its arrangements. The products apart have no energy here, so no rise to them is counted.", "°C": [200, 300, 400], "forward": {"rev-vdW-DF2_zero_point_change_to_the_top_eV": -0.16, "rev-vdW-DF2_prefactor_over_the_top_at_300_°C_per_s": "6.3e+11", "log10_rate_constant_per_s": {"rev-vdW-DF2": [-10.7, -6.8, -4.0], "r²SCAN+rVV10": [-11.6, -7.5, -4.6], "optB88-vdW": [-11.3, -7.3, -4.4], "RPBE": [-16.9, -11.9, -8.3], "range": [6.2, 5.1, 4.3], "range_without_RPBE": [0.9, 0.7, 0.6]}}, "from_the_gas": {"about": "Of an ideal gas that is trapped at every collision, and then either leaves or takes this step, on 15 sites a nm². It assumes a free way to where the path begins, which may be a ready hole in the layer, so the real chance may be orders of magnitude lower.", "collisions_per_site_and_s_at_10_Pa": [4000.0, 3700.0, 3400.0], "log10_chance_per_collision_if_the_way_in_is_free": {"rev-vdW-DF2": [0.0, 0.0, 0.0], "r²SCAN+rVV10": [0.0, 0.0, 0.0], "optB88-vdW": [0.0, 0.0, 0.0], "RPBE": [-33.5, -29.4, -26.5], "range": [33.5, 29.4, 26.5], "range_without_RPBE": [0.0, 0.0, 0.0]}}}, "in_rev-vdW-DF2": {"apart": {"Ru(acac)3*": "C to 1 Al (×2); O to 1 Al (×3)"}, "along_the_path": {"before": {"eV_against_the_top_on_the_structures_mesh": -0.45, "parting_C22–H23_Å": 1.1, "bonded": "O to 1 Al (×3); C to 1 Al (×2)"}, "top": {"eV_against_the_top_on_the_structures_mesh": 0.0, "parting_C22–H23_Å": 1.45, "bonded": "O to 1 Al (×3); C to 1 Al (×2); H to 2 Al"}, "after": {"eV_against_the_top_on_the_structures_mesh": -0.42, "parting_C22–H23_Å": 2.13, "bonded": "O to 1 Al (×3); C to 1 Al (×2); H to 1 Al and 1 Ru"}}, "at_the_top": {"bonds_to_the_slab_Å": {"O7–Al(s)": [1.95], "C22–Al(s)": [2.07], "H23–Al(s)": [1.9, 2.0], "C24–Al(s)": [2.06], "O29–Al(s)": [1.82], "O43–Al(s)": [2.0]}, "own_bonds_Å": {"C2–C6": 1.5, "Ru1–O7": 2.13, "C6–O7": 1.33, "C6–C8": 1.39, "C8–C10": 1.42, "C10–C11": 1.5, "Ru1–O15": 2.03, "C10–O15": 1.27, "C16–C20": 1.51, "Ru1–O21": 2.02, "C20–O21": 1.31, "C20–C22": 1.42, "C22–C24": 1.54, "C24–C25": 1.52, "Ru1–O29": 2.07, "C24–O29": 1.51, "C30–C34": 1.51, "Ru1–O35": 1.98, "C34–O35": 1.27, "C34–C36": 1.42, "C36–C38": 1.38, "C38–C39": 1.5, "Ru1–O43": 2.25, "C38–O43": 1.33}, "bader_charge_e": -3.19, "bader_charges_e": {"Ru1": 1.35, "C2": -0.04, "C6": 0.61, "O7": -1.28, "C8": -0.07, "C10": 0.77, "C11": 0.01, "O15": -1.08, "C16": 0.01, "C20": 0.65, "O21": -1.04, "C22": -0.66, "C24": -0.17, "C25": 0.02, "O29": -1.22, "C30": 0.02, "C34": 0.77, "O35": -1.05, "C36": -0.04, "C38": 0.62, "C39": -0.01, "O43": -1.28}, "work_function_eV": {"the_layer_alone": 2.9, "with_it": 3.04}, "wavenumbers_cm-1": "1171i 51 53 60 75 77 78 84 107 117 122 128 138 148 155 161 170 174 187 200 204 208 223 232 236 238 247 256 270 282 286 298 309 328 343 367 393 423 428 443 447 461 491 500 511 566 572 585 594 612 617 633 662 668 678 719 753 777 836 894 899 909 922 937 971 973 987 989 993 996 999 1004 1010 1013 1014 1068 1085 1163 1172 1175 1186 1242 1247 1256 1304 1320 1329 1334 1337 1341 1345 1362 1370 1398 1402 1407 1409 1416 1418 1424 1424 1432 1435 1436 1439 1482 1493 1529 1545 2843 2869 2892 2908 2925 2936 2942 2946 2961 2966 2990 2991 3003 3008 3032 3033 3036 3054 3061 3085", "to_the_nearest_spectators_Å": ["H5–H(l) 2.36", "H26–C(l) 2.48"], "structure_Å": "Ru1 0.00 0.00 2.86; C2 2.71 -3.17 2.49; H3 3.72 -3.36 2.07; H4 1.96 -3.76 1.93; H5 2.72 -3.56 3.52; C6 2.34 -1.72 2.51; O7 1.29 -1.33 1.80; C8 3.09 -0.88 3.33; H9 4.06 -1.28 3.63; C10 2.66 0.27 4.03; C11 3.66 1.15 4.73; H12 3.92 1.99 4.07; H13 3.22 1.56 5.65; H14 4.59 0.61 4.97; O15 1.43 0.58 4.18; C16 -0.38 -4.16 3.58; H17 -1.22 -4.46 4.22; H18 -0.28 -4.93 2.79; H19 0.52 -4.13 4.20; C20 -0.69 -2.81 2.97; O21 -0.35 -1.80 3.72; C22 -1.44 -2.72 1.76; H23 -0.89 -2.16 0.55; C24 -2.42 -1.53 1.77; C25 -3.29 -1.42 3.01; H26 -3.78 -2.39 3.18; H27 -4.07 -0.65 2.86; H28 -2.71 -1.16 3.91; O29 -1.66 -0.24 1.65; C30 -2.21 2.42 5.59; H31 -3.16 1.88 5.46; H32 -2.40 3.49 5.67; H33 -1.78 2.07 6.54; C34 -1.27 2.07 4.46; O35 -1.26 0.85 4.13; C36 -0.40 3.07 3.96; H37 -0.38 4.00 4.52; C38 0.52 3.00 2.92; C39 1.53 4.10 2.80; H40 1.47 4.78 3.66; H41 2.55 3.67 2.74; H42 1.37 4.68 1.88; O43 0.61 2.00 2.04; Al(s) 0.97 -1.78 -0.07; Al(s) -1.35 -3.95 0.10; Al(s) -3.34 -1.81 -0.05; Al(s) -1.29 0.25 -0.06; Al(s) 0.85 2.30 0.07; H(l) 4.19 -5.24 4.28; C(l) -5.47 -4.20 3.06"}}, "doubts": ["The barrier to getting through the layer from the gas has no estimate here, and may be what limits this step."], "run_times": ["a search for a fragment's layers with the learned potential PET-MAD (266 atoms): 10,473 s on 16 vCPUs (AMD EPYC).", "anneals by molecular dynamics, and relaxations with a learned potential, and not DFT (154 atoms): 122 s on one shared H100.", "relaxations with a learned potential, and not DFT (154 atoms): 2 s on one shared H100.", "rev-vdW-DF2 relaxation of a slab in our DFT code, 4 runs (154 atoms): 218 to 863 s each on 16 vCPUs (AMD EPYC).", "rev-vdW-DF2 single point on a slab in our DFT code, with a search for lower electronic states, 3 runs (154 to 197 atoms): 51 to 1,428 s each on 16 vCPUs (AMD EPYC, Intel Xeon).", "a search for a fragment's poses with the learned potential PET-MAD (169 atoms): 2,971 s on 16 vCPUs (AMD EPYC).", "a search for a step's saddles with the learned potential PET-MAD, 2 runs (169 to 197 atoms): 2,125 to 4,187 s each on 16 vCPUs (AMD EPYC).", "a search for a fragment's poses among spectators with the learned potential PET-MAD (197 atoms): 1,439 s on 16 vCPUs (AMD EPYC).", "rev-vdW-DF2 search for a saddle and its ends in our DFT code, with the learned potential PET-MAD choosing the steps (197 atoms): 6,234 s on 16 vCPUs (Intel Xeon).", "r²SCAN+rVV10 single point on a slab in our DFT code, with a search for lower electronic states, 2 runs (154 to 197 atoms): 383 to 426 s each on 16 vCPUs (AMD EPYC).", "optB88-vdW single point on a slab in our DFT code, with a search for lower electronic states, 2 runs (154 to 197 atoms): 155 to 166 s each on 16 vCPUs (AMD EPYC).", "RPBE single point on a slab in our DFT code, with a search for lower electronic states, 2 runs (154 to 197 atoms): 123 to 167 s each on 16 vCPUs (AMD EPYC, Intel Xeon).", "rev-vdW-DF2 force constants of an adsorbate by finite differences in our DFT code, 8 runs (197 atoms): 1,047 to 4,011 s each on 16 vCPUs (AMD EPYC, Intel Xeon)."]}